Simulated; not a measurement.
{"material": "A free film of anatase (I4₁/amd) TiO2 with (112) faces, 6 layers of cations thick, at -2% biaxial strain, bare", "series": ["A free film of anatase (I4₁/amd) TiO2 with (112) faces, 6 layers of cations thick, bare. What changes is the strain."], "method": "Plane-wave PAW DFT in VASP 6.6.1, with static nuclei and a 600 eV cutoff, on a neutral periodic film of Ti12O24 with 14 Å of vacuum and a dipole correction. It was cut from the crystal's r²SCAN+rVV10 structure (indexed on a cell of 3.775, 3.775 and 9.530 Å at 90.0°, 90.0° and 90.0°), with a face of 5.231 × 5.352 Å at 90.0°. Energies are on a 2×2 k-mesh that is shifted off Γ. Levels are on a 2×2 one with Γ, which can miss a band's edge, and so are HSE06's energies, as differences from r²SCAN+rVV10's. One-shot HSE06 is HSE06's energy and levels on r²SCAN+rVV10's orbitals, without self-consistency. There is no vibrational energy, substrate or electrode. The learned potential PET-MAD, with an electrostatic term of ours, relaxed 183 arrangements of a face on 1 cut between the layers of cations, with the inside held, and then 10 whole films. With its steps, r²SCAN+rVV10 relaxed 1 structure. No larger cell was searched, and no other phase unless the film fell into it. Every atom was free, with no symmetry. The other functionals' values are single points on that structure and on its crystal's. By our own marks, a film keeps its phase if at most a twentieth of its middle layers' bonds break, as few are new, and as vectors they lie within 0.35 Å of the crystal's on average. A bond that moves by over 1.2 Å counts as broken.", "known_errors": ["r²SCAN+rVV10's bare surface energies, as means over Wulff shapes, against 17 measured on oxides, nearly all by calorimetry on powders: 28% off on average (our mark is 25%), and 7 are too large in size; the changes between them are 79% off (mark 50%), and 37 of 49 go the right way. This missed our marks. The measurements disagree too: monoclinic ZrO2 has 3.45 J/m² by its heat of solution (Radha et al., 2009), and 1.93 by that of adsorbing water (Drazin and Castro, 2015).", "r²SCAN+rVV10's shifts of the outer atoms, against 18 from diffraction on TiO2, Al2O3, MgO and ZnO: 64% off on average (our mark is 40%), and 12 are too large in size; 16 of 18 have the right sign. This missed our marks.", "The crystals' ionisation energies in HSE06, one-shot or self-consistent, against 9 from photoemission on oxides and GaN: 7% off on average (our mark is 10%), and 3 are too large in size; the changes between them are 71% off (mark 50%), and 24 of 27 go the right way. This missed our marks.", "A search with twice the effort, from another seed, found a lower form, by over 0.02 J/m², in 0 of 40 bare films that keep their phase. The largest gain was 0.00 J/m², or 0% of their mean surface energy.", "The records give the forms so found, but a film with no such start may have missed as much.", "In PBEsol, Quantum ESPRESSO's energies for each area differ from VASP's by 1.1% on average, in 82 of our bare films.", "On average over the 83 of our bare TiO2 films that had both, one-shot HSE06 differs from self-consistent HSE06 by 1.2% in the energy for each area, -0.04 eV (-0.4%) in the ionisation energy and +0.40 eV (+10.1%) in the gap.", "All these functionals put the anatase, brookite and α-PbO₂-type crystals under rutile, but calorimetry has the first two 27 and 7 meV per cation over it (Ranade et al., 2002), so comparisons of TiO2's phases are biased against rutile."], "thickness_at_the_crystal's_density_nm": 1.43, "r²SCAN+rVV10_phase": "Of the 36 bonds that its middle has as cut, it has broken 0, and it has made 0 new. As vectors they lie 0.06 Å from the crystal's. The coordination there is 6.0. So it keeps its phase.", "energies": {"about": "The film's energy over that of its crystal under the same strain, for the area of its two faces, so it's their mean.", "surface_energy_J_per_m2": {"r²SCAN+rVV10": 1.256, "r²SCAN": 1.061, "PBEsol": 0.944, "LDA": 1.163, "one-shot HSE06": 0.931, "HSE06": 0.944, "spread_as_percent_of_the_main_value": 26}, "the_compound's_usual_phase": "rutile (P4₂/mnm)", "the_film's_energy_over_that_phase's_crystal_meV_per_cation": {"r²SCAN+rVV10": 381.8, "r²SCAN": 291.5, "PBEsol": 230.7, "LDA": 305.8, "one-shot HSE06": 199.4, "HSE06": 202.5}, "its_own_crystal's_part_of_that_meV_per_cation": {"r²SCAN+rVV10": 15.8, "r²SCAN": -17.5, "PBEsol": -44.4, "LDA": -33.1, "one-shot HSE06": -71.7, "HSE06": -72.5}}, "r²SCAN+rVV10_stress": {"about": "The film's stress beyond its crystal's, as the mean of its two faces. It's positive where a face would shrink, and x is along the cell's first axis.", "surface_stress_N_per_m": {"xx": -0.7, "yy": -0.58, "xy": 0.0}, "the_crystal's_own_GPa": {"xx": -5.52, "yy": -4.23, "xy": -0.01}}, "levels_eV": {"the_top's_vacuum_over_the_bottom's": {"r²SCAN+rVV10": 0.0, "r²SCAN": 0.0, "PBEsol": 0.0, "LDA": 0.0, "HSE06": 0.0}, "about_the_edges": "Against the vacuum beside each face. The film's own edges are its last filled and first empty levels, wherever in the film they lie. The crystal's edges are those of the bulk, placed by the mean potential at the middle layers' cations, so they leave out surface states and confinement.", "the_film's_own_edges": {"r²SCAN+rVV10": {"top": {"ionisation_energy": 8.16, "electron_affinity": 5.46}, "bottom": {"ionisation_energy": 8.17, "electron_affinity": 5.47}, "gap": 2.7}, "one-shot HSE06": {"top": {"ionisation_energy": 8.86, "electron_affinity": 4.65}, "bottom": {"ionisation_energy": 8.86, "electron_affinity": 4.65}, "gap": 4.21}, "HSE06": {"top": {"ionisation_energy": 8.93, "electron_affinity": 5.09}, "bottom": {"ionisation_energy": 8.93, "electron_affinity": 5.09}, "gap": 3.84}}, "the_crystal's_edges": {"r²SCAN+rVV10": {"top": {"ionisation_energy": 8.13, "electron_affinity": 5.63}, "bottom": {"ionisation_energy": 8.14, "electron_affinity": 5.63}, "gap": 2.5}, "one-shot HSE06": {"top": {"ionisation_energy": 8.83, "electron_affinity": 4.81}, "bottom": {"ionisation_energy": 8.84, "electron_affinity": 4.82}, "gap": 4.02}, "HSE06": {"top": {"ionisation_energy": 8.9, "electron_affinity": 5.26}, "bottom": {"ionisation_energy": 8.91, "electron_affinity": 5.27}, "gap": 3.64}}}, "r²SCAN+rVV10_structure": {"about": "Coordinations are Hoppe's effective ones, with their weighted bond lengths. An anion's charge is Bader's, with its hydrogens'. A face's anions are those down to 1.2 Å under its outer layer of cations.", "space_group_within_0.05_A": "P2_1/c", "its_cut_leaves_two_like_faces": true, "the_crystal": {"coordination": 6.0, "bond_A": 1.937, "bader_charge_e": 2.36, "anions": ["4 O on 3 cations at 1.94 Å, -1.18 e"]}, "layers_of_cations_from_the_top": {"coordination": [4.2, 5.9, 6.0, 6.0, 5.9, 4.2], "bond_A": [1.852, 1.93, 1.935, 1.935, 1.93, 1.852], "bader_charge_e": [2.24, 2.35, 2.35, 2.35, 2.35, 2.24]}, "spacings_between_them_A": [2.336, 2.373, 2.369, 2.373, 2.336], "their_changes_from_the_crystal's_percent": [-2.0, -0.4, -0.6, -0.4, -2.0], "each_face's_anions_and_any_foreign_ones_inside": {"top": ["2 O on 2 cations at 1.84 Å, -1.08 e", "2 O on 3 cations at 1.94 Å, -1.14 e"], "bottom": ["2 O on 2 cations at 1.84 Å, -1.08 e", "2 O on 3 cations at 1.94 Å, -1.14 e"]}, "cell_A": [[5.231, 0.0, 0.0], [0.0, 5.352, 0.0], [0.0, 0.0, 27.8]], "fractional_positions": {"O": "0.7639 0.3883 0.7475; 0.9860 0.8883 0.7475; 0.7533 0.7604 0.6735; 0.9964 0.2604 0.6735; 0.2621 0.6393 0.6669; 0.4877 0.1394 0.6669; 0.2513 0.0162 0.5921; 0.4984 0.5163 0.5921; 0.7494 0.9006 0.5783; 0.0004 0.4007 0.5783; 0.7558 0.2678 0.5062; 0.9938 0.7679 0.5062; 0.2559 0.1428 0.4938; 0.4938 0.6428 0.4938; 0.2492 0.5101 0.4217; 0.5004 0.0102 0.4217; 0.7514 0.3946 0.4079; 0.9984 0.8947 0.4079; 0.7622 0.7717 0.3331; 0.9874 0.2718 0.3330; 0.2535 0.6504 0.3266; 0.4962 0.1505 0.3265; 0.2637 0.0225 0.2525; 0.4857 0.5226 0.2525", "Ti": "0.7791 0.1068 0.7120; 0.9706 0.6068 0.7120; 0.2571 0.3354 0.6280; 0.4927 0.8355 0.6280; 0.7505 0.5844 0.5426; 0.9992 0.0845 0.5426; 0.2505 0.8263 0.4574; 0.4992 0.3263 0.4574; 0.7570 0.0755 0.3720; 0.9926 0.5756 0.3720; 0.4706 0.8040 0.2880; 0.2789 0.3040 0.2880"}}, "run_times": ["a crystal's r²SCAN+rVV10 relaxation in VASP, with steps from PET-MAD, 3 runs (6 atoms): 218 to 456 s each on 8 vCPUs (AMD EPYC, Intel Xeon).", "a search of the faces with the learned potential PET-MAD, 2 runs (36 atoms): 101 to 168 s each on 16 vCPUs (AMD EPYC).", "a film's r²SCAN+rVV10 relaxation in VASP, with steps from PET-MAD (36 atoms): 828 s on 16 vCPUs (AMD EPYC).", "a film's single points in VASP, in r²SCAN+rVV10, r²SCAN, PBEsol and the LDA, with Bader's charges by critic2 (36 atoms): 902 s on 16 vCPUs (AMD EPYC).", "a film's one-shot HSE06 single point in VASP, after one in r²SCAN+rVV10 (36 atoms): 463 s on 16 vCPUs (AMD EPYC).", "a film's HSE06 single point in VASP, after one in r²SCAN+rVV10 (36 atoms): 3,709 s on 32 vCPUs (Intel Xeon).", "a crystal's single points in VASP, in r²SCAN+rVV10, r²SCAN, PBEsol and the LDA, with Bader's charges by critic2, 4 runs (6 atoms): 137 to 302 s each on 8 vCPUs (AMD EPYC).", "a crystal's one-shot HSE06 single point in VASP, after one in r²SCAN+rVV10, 4 runs (6 atoms): 66 to 351 s each on 8 vCPUs (AMD EPYC, Intel Xeon).", "a crystal's HSE06 single point in VASP, after one in r²SCAN+rVV10, 3 runs (6 atoms): 707 to 1,172 s each on 16 vCPUs (AMD EPYC).", "a crystal's HSE06 single point in VASP, after one in r²SCAN+rVV10 (6 atoms): 2,179 s on 32 vCPUs (AMD EPYC)."]}